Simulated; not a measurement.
{"material": "amorphous SiO₂/largely crystalline HfO₂ with an oxide layer of 75% Y and 25% Mg", "family": "dipole layers between amorphous silica and largely crystalline hafnia", "design": {"dopant": "Mg", "codopant": "Y", "share": 75}, "added_cations_1e14_per_cm2": {"Mg": 1.81, "Y": 5.44}, "method": "Learned potentials made this structure. NEP89 quenched the two films, and PET-MAD relaxed them, and then, with every mass set to 25 u, melted the middle of the stack at 5000 K, held it at 3200 K for 4.5 ps, cooled it to 1400 K in 9 ps and then to 100 K, and relaxed it. r²SCAN at 500 eV (PAW, Γ point, dipole correction) then relaxed it for up to 12 steps, towards 0.12 eV/Å. Atoms tagged 0 stayed where the potentials put them, and those tagged 2 moved as one body. The undoped stacks' and crystalline oxides' values were calculated beforehand in the DFT code, with the same PAW files. A threshold shift is the vacuum step of a blank, which is the same stack with a layer of HfO₂, less this stack's.", "check_against_measurements": "This method missed its check: for six elements, differences between mean shifts were 0.32 V off, where 0.25 was allowed and predicting no change gives 0.44. That supports a large change's direction, and not its size. The other quantities are unchecked. Measured with Y alone, in other stacks: −0.14 V for 0.1 nm of its oxide, and −0.22 V for 0.7 nm (Zheng et al., IEEE Transactions on Electron Devices, 2022).", "limits": "There is no silicon channel, gate metal or fixed charge, and the layer was put at the interface by hand. The potentials have no explicit long-range electrostatics. PET-MAD's energies favour large dipoles more than r²SCAN's do, so it probably exaggerates differences between layers. The slab's free faces can set its gap. The melt's height is fixed by an assumed volume for each oxide, which the added thickness mostly repeats.", "note": "This is one small glass. Its step scatters from glass to glass by 0.6 to 1.2 V, depending on the layer, so only the mean of many is a prediction. A state's shares are as the DFT code divides it among the atoms, and another division would give other shares.", "zero_of_the_shifts": "The blank only adds HfO₂ to HfO₂, which should shift nothing, yet its vacuum step lies 0.26 ± 0.05 V from that of the stack with no layer, for an unknown cause. So the zero of these shifts is unsure by about that much, and those from the blank were mostly more negative than the measured ones.", "threshold_shift_of_all_cells_V": {"mean": -0.417, "standard_error": 0.074, "cells": 127, "mean_from_the_stack_with_no_layer": -0.151}, "r2SCAN": {"vacuum_step_hafnia_less_silica_eV": -1.206, "slab_gap_eV": 3.744, "highest_filled_state_shares": {"O": 0.95, "Si": 0.02, "Hf": 0.02, "Y": 0.0, "Mg": 0.01}, "lowest_empty_state_shares": {"O": 0.44, "Si": 0.0, "Hf": 0.42, "Y": 0.14, "Mg": 0.0}, "threshold_shift_V": -0.216, "largest_force_left_eV_per_angstrom": 0.115, "dopants": {"Mg": {"effective_coordination_number": 3.67, "oxygen_bond_angstrom": 1.987, "share_of_its_oxygens_on_Si": 0.5, "share_of_its_oxygens_on_Hf": 0.75}, "Y": {"effective_coordination_number": 5.36, "oxygen_bond_angstrom": 2.289, "share_of_its_oxygens_on_Si": 0.38, "share_of_its_oxygens_on_Hf": 0.77}}, "Si_O_Si_bridges": 42, "oxygens_on_one_Si": 12, "O_O_bonds": 0}, "structure_from_the_learned_potentials": {"cell_angstrom": [10.5, 10.5, 29.0], "elements": "O O Si O O O O O O Si Si O Si Si Si O O O Si O O O Si O O O Si Si O O Si O O O Si O Si O O Si O O O O O Si O Si O Si Si O O Si Si Si O O O O O Si O O O O Si Si O O O O Hf Hf O Hf O O Hf O Hf O O Hf Hf O Hf O Hf O O O O O O Hf O O O O O Hf O Hf O O Hf Hf O O Hf O O O O O O O O O Hf O O O O Hf O O Hf Hf Hf O O Hf O Hf Hf O O O O O Hf O Y O O O Y Mg O O Y O Y O O Y Y Mg O O O", "tags": "1000010001111101010001000001111010010001110111011001110010010001001010101112121211112221212222111111221111212121222121221211221211112222222211221111111111111111111", "positions_angstrom": [[5.149, 4.1, 10.208], [2.27, 1.735, 8.437], [4.449, 5.534, 6.239], [8.019, 7.15, 5.247], [8.524, 3.012, 6.471], [10.175, 5.148, 10.498], [5.318, 6.712, 5.499], [0.569, 9.319, 8.687], [6.514, 10.289, 7.737], [2.902, 0.794, 9.612], [2.61, 7.448, 11.979], [5.917, 8.458, 9.83], [0.438, 0.95, 11.468], [9.36, 7.719, 14.112], [6.81, 8.898, 8.555], [8.056, 1.261, 12.822], [5.598, 1.404, 5.874], [8.318, 9.048, 9.197], [6.651, 0.181, 6.139], [6.735, 7.722, 7.445], [9.37, 0.597, 7.89], [1.906, 8.034, 13.256], [8.494, 4.187, 7.584], [1.124, 5.967, 8.362], [9.398, 8.479, 6.938], [2.342, 7.92, 7.216], [1.857, 1.486, 6.849], [9.687, 3.582, 10.239], [4.235, 1.514, 10.268], [10.475, 5.007, 15.696], [7.597, 2.736, 12.286], [7.057, 4.287, 8.284], [3.038, 5.901, 12.546], [2.818, 5.676, 6.145], [5.484, 4.293, 8.629], [0.191, 2.548, 10.963], [4.62, 2.615, 6.372], [8.17, 0.663, 5.702], [8.886, 5.684, 7.168], [5.533, 8.555, 11.417], [1.193, 4.163, 13.092], [6.31, 7.556, 12.461], [1.88, 10.378, 6.617], [3.94, 8.265, 11.512], [9.78, 0.076, 10.862], [1.102, 5.772, 9.966], [4.791, 5.529, 7.835], [2.436, 4.462, 12.058], [6.125, 9.99, 11.908], [1.972, 9.331, 7.851], [1.638, 6.504, 6.896], [8.204, 3.243, 10.861], [0.594, 0.868, 13.098], [6.341, 7.526, 14.129], [9.27, 1.555, 6.567], [6.573, 7.714, 5.825], [1.615, 7.134, 10.697], [0.367, 1.914, 6.29], [4.869, 4.063, 5.64], [5.948, 2.468, 12.128], [4.868, 2.918, 7.973], [9.285, 6.987, 6.285], [3.149, 9.836, 8.843], [5.572, 6.189, 14.54], [9.59, 3.572, 8.612], [6.321, 9.27, 5.352], [4.698, 2.817, 11.113], [9.541, 9.507, 8.194], [1.916, 0.601, 10.855], [3.066, 2.214, 6.052], [2.144, 4.612, 10.471], [0.346, 6.641, 5.894], [7.317, 3.14, 17.639], [8.345, 6.886, 19.277], [10.064, 0.977, 19.762], [3.125, 0.82, 22.216], [6.467, 0.61, 20.18], [8.375, 9.912, 21.737], [3.002, 7.153, 17.831], [6.624, 7.507, 23.75], [4.641, 5.006, 15.774], [4.529, 5.541, 17.733], [7.956, 1.027, 18.018], [8.378, 10.347, 19.618], [10.125, 6.068, 22.227], [3.121, 4.694, 23.701], [8.378, 3.403, 23.324], [6.417, 6.366, 20.081], [4.876, 8.655, 23.321], [6.064, 3.634, 16.243], [1.376, 7.184, 21.935], [4.874, 1.939, 21.93], [4.875, 7.186, 21.932], [3.123, 9.944, 23.684], [9.241, 3.077, 17.035], [10.464, 8.405, 17.274], [4.457, 8.696, 17.915], [9.939, 10.372, 16.44], [7.871, 7.345, 14.67], [9.908, 6.364, 13.377], [10.123, 7.506, 23.75], [3.125, 6.067, 22.227], [3.232, 0.722, 20.108], [10.1, 4.983, 17.737], [0.609, 3.436, 18.654], [7.411, 0.564, 15.279], [6.624, 6.07, 22.224], [4.805, 1.695, 19.53], [10.129, 2.254, 23.744], [8.105, 4.874, 18.365], [8.375, 8.658, 23.322], [3.751, 0.819, 14.835], [8.38, 4.662, 21.744], [1.379, 1.938, 21.925], [1.37, 9.91, 21.737], [6.119, 3.319, 19.27], [6.627, 9.95, 23.693], [9.928, 6.041, 20.008], [4.88, 9.911, 21.738], [10.13, 4.696, 23.701], [9.336, 0.574, 14.533], [3.125, 2.25, 23.75], [9.564, 8.785, 19.088], [1.623, 1.513, 16.745], [4.87, 4.66, 21.745], [4.874, 3.403, 23.325], [10.479, 7.916, 15.29], [6.625, 4.697, 23.695], [4.874, 4.919, 19.574], [9.803, 4.329, 13.983], [10.386, 1.66, 17.799], [3.525, 6.569, 19.876], [8.374, 7.187, 21.933], [10.127, 0.819, 22.217], [6.625, 2.256, 23.746], [1.375, 8.654, 23.322], [6.625, 0.821, 22.219], [3.127, 7.504, 23.753], [10.124, 9.948, 23.692], [8.376, 1.938, 21.931], [1.882, 8.917, 17.53], [5.051, 0.918, 17.694], [1.378, 3.403, 23.323], [1.375, 4.659, 21.742], [1.641, 6.363, 14.644], [3.554, 3.406, 19.678], [9.05, 6.918, 17.421], [10.1, 2.44, 14.696], [5.73, 0.501, 13.854], [8.236, 9.995, 11.74], [5.788, 8.929, 14.807], [1.096, 6.492, 17.69], [2.006, 2.231, 14.58], [3.061, 4.112, 15.062], [6.527, 9.895, 16.969], [3.499, 3.228, 12.167], [7.963, 3.853, 13.379], [5.155, 8.438, 19.946], [3.2, 0.021, 16.847], [1.68, 3.29, 20.216], [7.075, 8.787, 18.903], [9.115, 9.21, 13.432], [3.291, 6.757, 15.922]]}, "structure_after_r2SCAN": {"cell_angstrom": [10.5, 10.5, 29.0], "elements": "O O Si O O O O O O Si Si O Si Si Si O O O Si O O O Si O O O Si Si O O Si O O O Si O Si O O Si O O O O O Si O Si O Si Si O O Si Si Si O O O O O Si O O O O Si Si O O O O Hf Hf O Hf O O Hf O Hf O O Hf Hf O Hf O Hf O O O O O O Hf O O O O O Hf O Hf O O Hf Hf O O Hf O O O O O O O O O Hf O O O O Hf O O Hf Hf Hf O O Hf O Hf Hf O O O O O Hf O Y O O O Y Mg O O Y O Y O O Y Y Mg O O O", "tags": "1000010001111101010001000001111010010001110111011001110010010001001010101112121211112221212222111111221111212121222121221211221211112222222211221111111111111111111", "positions_angstrom": [[5.124, 4.159, 10.197], [2.27, 1.735, 8.437], [4.449, 5.534, 6.239], [8.019, 7.15, 5.247], [8.524, 3.012, 6.471], [10.191, 5.217, 10.481], [5.318, 6.712, 5.499], [0.569, 9.319, 8.687], [6.514, 10.289, 7.737], [2.915, 0.802, 9.606], [2.622, 7.583, 11.912], [5.874, 8.478, 9.775], [0.436, 1.027, 11.395], [9.368, 7.932, 13.949], [6.81, 8.898, 8.555], [8.086, 1.421, 12.68], [5.598, 1.404, 5.874], [8.315, 9.048, 9.195], [6.651, 0.181, 6.139], [6.735, 7.722, 7.445], [9.37, 0.597, 7.89], [1.913, 8.202, 13.16], [8.494, 4.187, 7.584], [1.124, 5.967, 8.362], [9.398, 8.479, 6.938], [2.342, 7.92, 7.216], [1.857, 1.486, 6.849], [9.7, 3.659, 10.221], [4.227, 1.562, 10.268], [10.448, 5.284, 15.503], [7.584, 2.892, 12.219], [7.057, 4.287, 8.284], [3.093, 6.05, 12.472], [2.818, 5.676, 6.145], [5.484, 4.293, 8.629], [0.212, 2.635, 10.936], [4.62, 2.615, 6.372], [8.17, 0.663, 5.702], [8.886, 5.684, 7.168], [5.534, 8.695, 11.346], [1.2, 4.343, 12.995], [6.399, 7.74, 12.342], [1.88, 10.378, 6.617], [3.951, 8.404, 11.466], [9.781, 0.187, 10.739], [1.119, 5.846, 9.959], [4.791, 5.529, 7.835], [2.48, 4.61, 12.025], [6.108, 10.158, 11.754], [1.972, 9.331, 7.851], [1.638, 6.504, 6.896], [8.199, 3.38, 10.801], [0.576, 0.965, 13.022], [6.398, 7.711, 14.001], [9.27, 1.555, 6.567], [6.573, 7.714, 5.825], [1.623, 7.227, 10.644], [0.367, 1.914, 6.29], [4.869, 4.063, 5.64], [5.942, 2.578, 12.085], [4.868, 2.918, 7.973], [9.285, 6.987, 6.285], [3.149, 9.836, 8.843], [5.639, 6.357, 14.342], [9.59, 3.572, 8.612], [6.321, 9.27, 5.352], [4.669, 2.882, 11.094], [9.541, 9.507, 8.194], [1.927, 0.638, 10.844], [3.066, 2.214, 6.052], [2.186, 4.706, 10.436], [0.346, 6.641, 5.894], [7.36, 3.496, 17.45], [8.391, 7.263, 19.056], [10.108, 1.351, 19.565], [3.178, 1.261, 21.958], [6.532, 1.025, 19.932], [8.427, 10.353, 21.479], [3.073, 7.49, 17.576], [6.676, 7.948, 23.492], [4.644, 5.265, 15.588], [4.593, 5.899, 17.506], [8.051, 1.412, 17.798], [8.426, 10.722, 19.382], [10.177, 6.509, 21.969], [3.173, 5.135, 23.443], [8.43, 3.844, 23.066], [6.459, 6.779, 19.846], [4.928, 9.096, 23.063], [6.1, 3.949, 16.069], [1.428, 7.625, 21.677], [4.926, 2.38, 21.672], [4.928, 7.627, 21.674], [3.175, 10.385, 23.426], [9.264, 3.468, 16.822], [10.521, 8.755, 17.069], [4.528, 9.064, 17.654], [9.967, 10.663, 16.264], [7.911, 7.548, 14.578], [9.903, 6.577, 13.21], [10.176, 7.947, 23.492], [3.177, 6.508, 21.969], [3.283, 1.122, 19.83], [10.115, 5.337, 17.537], [0.624, 3.789, 18.452], [7.4, 0.795, 15.096], [6.676, 6.511, 21.966], [4.868, 2.107, 19.307], [10.181, 2.695, 23.486], [8.122, 5.26, 18.151], [8.427, 9.099, 23.064], [3.763, 1.022, 14.735], [8.432, 5.103, 21.486], [1.431, 2.379, 21.667], [1.423, 10.351, 21.479], [6.18, 3.721, 19.084], [6.68, 10.391, 23.435], [10.002, 6.439, 19.753], [4.933, 10.352, 21.48], [10.182, 5.137, 23.443], [9.354, 0.79, 14.367], [3.177, 2.691, 23.492], [9.601, 9.152, 18.868], [1.619, 1.844, 16.582], [4.923, 5.101, 21.487], [4.927, 3.844, 23.067], [10.487, 8.194, 15.109], [6.678, 5.138, 23.437], [4.941, 5.315, 19.342], [9.792, 4.548, 13.826], [10.381, 2.04, 17.605], [3.58, 6.976, 19.632], [8.426, 7.628, 21.675], [10.179, 1.26, 21.959], [6.677, 2.698, 23.488], [1.428, 9.095, 23.064], [6.677, 1.262, 21.96], [3.18, 7.945, 23.495], [10.177, 10.389, 23.434], [8.429, 2.379, 21.672], [1.94, 9.237, 17.347], [5.141, 1.301, 17.501], [1.43, 3.844, 23.065], [1.428, 5.1, 21.484], [1.622, 6.597, 14.603], [3.603, 3.82, 19.442], [9.118, 7.268, 17.216], [10.126, 2.658, 14.538], [5.701, 0.665, 13.705], [8.216, 10.145, 11.606], [5.824, 9.11, 14.647], [1.181, 6.792, 17.346], [2.022, 2.449, 14.434], [3.044, 4.344, 14.948], [6.53, 10.172, 16.759], [3.488, 3.324, 12.154], [7.935, 4.018, 13.297], [5.177, 8.848, 19.701], [3.226, 0.402, 16.791], [1.739, 3.722, 19.979], [7.114, 9.16, 18.693], [9.079, 9.406, 13.276], [3.392, 7.061, 15.684]]}, "run_times": ["melt and quench of 2 cells with the learned potential PET-MAD, 64 runs (163 atoms): 2,088 to 6,359 s each on 4 vCPUs (AMD EPYC, Intel Xeon).", "r²SCAN relaxation, 127 runs (163 atoms): 118 to 863 s each on 16 vCPUs (AMD EPYC, Intel Xeon).", "HSE06 single point, 4 runs (163 atoms): 732 to 803 s each on 16 vCPUs (AMD EPYC, Intel Xeon)."]}